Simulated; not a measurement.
{"formula": "Sb", "space_group": "R-3m", "property": "relaxed structure and ground state", "method": {"name": "r²SCANh", "program": "dft", "in_general": "The crystal is relaxed with density functional theory in a plane-wave PAW code, using r²SCANh, a hybrid of r²SCAN with a tenth of exact exchange, with spin. DFT starts from a learned potential's guess (PET-MAD or PET-OMat) where that lies near the starting structure, and from the starting structure too where the guess goes far. A few collinear magnetic orders are tried wherever a moment survives, and the relaxation keeps the starting symmetry unless such an order lowers it. All this is at 0 K, for perfectly ordered crystals, without zero-point energy, spin–orbit coupling, a Hubbard U or long-range dispersion forces. Here r²SCAN relaxes each crystal first and searches its magnetic orders. r²SCANh then relaxes it again on a coarser k-mesh, and its energy is corrected to the usual mesh by the change that r²SCAN shows between the two. That leaves an error of about 2 meV per atom in an insulator, and up to 20 in a metal. Where both functionals give a crystal no moments and a gap of over 0.15 eV, and r²SCAN shows that the coarser mesh displaces its structure, that is corrected in the same way."}, "caution": "Some of these results are doubtful; see the notes after them.", "values": {"volume_Å3_per_atom": 31.57, "density_g_per_cm3": 6.4, "formation_energy_eV_per_atom": 0.002, "magnetic_order": "none"}, "structure": {"cell": {"a": 4.322, "c": 11.707}, "sites": [["Sb", "6c", 0, 0, 0.2303]], "relaxed_in": "r²SCANh", "starting_structure": "a measured one from the Crystallography Open Database", "before_relaxation": {"space_group": "R-3m", "cell": {"a": 4.308, "c": 11.274}, "sites": [["Sb", "6c", 0, 0, 0.2335]]}}, "measured": ["Measured at 299 K: a = 4.308 Å and c = 11.274 Å (Schiferl and Barrett, Journal of Applied Crystallography, 1969; COD 9009655). The relaxed volume is 4.5% larger. In the measured cell, the relaxed fractional coordinates put every atom within 0.04 Å of its measured place."], "notes_on_the_results": {"notes": ["Relaxed Sb: space group R-3m, 2 atoms in the primitive cell, 31.57 Å³ per atom, 6.40 g/cm³", "Neighbours: Sb has 6 Sb (3 at 2.91 and 3 at 3.47 Å) [octahedron, uneven bonds, angles 77 to 96°].", "The strongest bonds, judged by their lengths, form layers, and the shortest contact between those is Sb–Sb at 3.47 Å.", "Formation energy: 0.002 eV per atom, from rhombohedral Sb (space group R-3m).", "Magnetism: no moments.", "r²SCAN had relaxed the crystal to 31.58 Å³ per atom.", "Band gap (r²SCANh): not settled. The run ends with no gap, but an unscreened hybrid keeps a slight overlap of bands that its start had, so a gap of a few tenths of an eV isn't ruled out."]}, "run_times": {"this_calculation": ["r²SCAN single point, 3 runs (2 atoms): from 3 s (9×9×9 k-mesh) to 10 s (15×15×15 k-mesh) on 4 vCPUs, summing to 17 s.", "r²SCAN relaxation, 3 runs (2 atoms): from 9 s (320 k-points, 8 steps) to 42 s (15×15×15 k-mesh, 5 steps) on 4 vCPUs (Intel Xeon), summing to 82 s.", "r²SCANh relaxation (2 atoms, 9×9×9 k-mesh, 6 steps): 3.5 min on 16 vCPUs (Intel Xeon).", "r²SCAN single point with band energies, 4 runs (2 atoms, 9×9×9 k-mesh): from 2 s (bands at 27 k-points) to 24 s (bands at 1,155 k-points) on 4 vCPUs, summing to 38 s.", "r²SCANh single point (2 atoms, 245 k-points): 10 s on 16 vCPUs (AMD EPYC).", "r²SCANh single point with band energies (2 atoms, 245 k-points, bands at 9 k-points): 23 s on 16 vCPUs (AMD EPYC).", "Together these used 74 vCPU-minutes."]}}